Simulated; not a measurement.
{"formula": "RbCr4O8", "space_group": "I4/m", "property": "relaxed structure and formation energy", "method": {"name": "r²SCAN+U (U = 1 eV on Cr)", "program": "dft", "known_error": "On oxides and halides with a U in our tests, it missed measured formation enthalpies by 0.03 eV per atom and volumes by 1% on average. Its competing phases and elements may have used one too. Put on one zero, their energies agreed within 0.13 meV per atom in nine of ten, but about one magnetic run in fifty ended in another state."}, "notes": ["A learned potential took the relaxation's first steps, and DFT finished it. No distortion of lower symmetry was looked for, except any that an order of spins or orbitals brings, so the crystal may be unstable against one.", "The hull is built from a list of measured and predicted phases of these elements, in the same method. Most of those were relaxed by a learned potential and then loosely by DFT, which in a few left the potential's cell as it was.", "The energies of the metals with a U, and of O₂, F₂ and Cl₂, each have a shift that is fitted to measured formation enthalpies.", "A label such as O1 counts that element's sites, in the structure's order.", "The formation energy is relative to bcc Rb, Cr's fitted energy and O₂'s fitted energy.", "r²SCAN+U can choose the wrong magnetic order, or give one to a crystal that really has none."], "caution": "Some of these results are doubtful; see the notes after them.", "structure": {"cell": {"a": 9.82, "c": 2.963}, "sites": [["Rb", "2a", 0, 0, 0], ["Cr", "8h", 0.1533, 0.3375, 0], ["O", "8h", 0.0385, 0.663, 0], ["O", "8h", 0.2947, 0.6556, 0]], "relaxed_in": "r²SCAN+U (U = 1 eV on Cr)", "before_relaxation": {"source": "a measured one from the Crystallography Open Database", "space_group": "C2/m", "cell": {"a": 13.892, "b": 2.95, "c": 9.823, "beta": 134.63}, "sites": [["Rb", "2a", 0, 0, 0], ["Cr", "4i", 0.153, 0, 0.817], ["Cr", "4i", 0.337, 0, 0.49], ["O", "4i", 0.04, 0, 0.379], ["O", "4i", 0.295, 0, 0.641], ["O", "4i", 0.338, 0, 0.299], ["O", "4i", 0.347, 0, 0.052]]}}, "values": {"formation_energy_eV_per_atom": -2.176, "energy_above_hull_meV_per_atom": 19, "band_gap_eV": 0.0, "states_at_fermi_level_per_eV_per_atom": 0.21, "unenhanced_sommerfeld_coefficient_mJ_per_K2_per_mol_of_atoms": 0.49, "density_g_per_cm3": 4.9, "volume_Å3_per_atom": 10.99, "magnetic_order": "ferromagnetic", "kind_of_order_is_decided_in_this_method": true, "net_moment_μB_per_formula_unit": 9.0, "dimensions_of_bonding": 3, "is_polar": false, "nearest_neighbours_Å": {"Cr–O": 1.88, "Rb–O": 2.93}, "neighbours": {"Rb": "12 O (8 at 2.93 and 4 at 3.33 Å) and 2 Rb at 2.96 Å", "Cr": "6 O (1 at 1.88, 3 at 1.92 and 2 at 1.97 Å) [CrO₆ octahedron, angles 81 to 101°]", "O1": "3 Cr (1 at 1.88 and 2 at 1.92 Å) and 1 Rb at 3.33 Å", "O2": "3 Cr (1 at 1.92 and 2 at 1.97 Å) and 2 Rb at 2.93 Å"}, "shortest_distances_of_other_pairs_Å": {"Cr–Cr": 2.96, "Rb–Cr": 3.64}, "lowest_mixture_of_other_formulas": [{"formula": "Cr2O3", "space_group": "R-3c", "share_of_atoms": 0.513, "formation_energy_eV_per_atom": -2.375, "structure_is_from": "the Materials Project"}, {"formula": "RbCr3O8", "space_group": "C2/m", "share_of_atoms": 0.308, "formation_energy_eV_per_atom": -1.958, "structure_is_from": "the Materials Project"}, {"formula": "Rb2CrO4", "space_group": "Pnma", "share_of_atoms": 0.179, "formation_energy_eV_per_atom": -2.085, "structure_is_from": "the Materials Project"}], "energy_above_that_mixture_meV_per_atom": 19}, "measured": ["Measured at an unlisted temperature, in space group C2/m: a = 13.892 Å, b = 2.950 Å, c = 9.823 Å and β = 134.63° (Okada et al., Materials Research Bulletin 13, 1047, 1978; COD 1525024). The relaxed volume is 0.3% smaller. The relaxed crystal is more symmetric than the measured one: its cell's shape differs by strains of up to 0.7%, and its atoms are displaced by up to 0.03 Å.", "Measured on RbCr4O8 (C2/m): volume 11.02 Å³/atom (diffraction)."], "notes_on_the_results": {"notes": ["The states at the Fermi level are averaged over about 0.1 eV. Its bands overlap so little that this average may be what gives it most of them, so they and the Sommerfeld coefficient are only rough.", "The crystal's relaxation began in space group C2/m with 13 atoms in the primitive cell, and ended within 0.03 Å of the higher symmetry of space group I4/m.", "No other structure of this formula was found to lie lower.", "The relaxed crystal is itself among the listed phases, and the Materials Project or the COD lists a sample in its space group.", "Occupations of the d shells' natural orbitals, out of 1 for each spin, with U = 1 eV on Cr: Cr, majority 0.97, 0.89, 0.70, 0.40, 0.37 and minority 0.29, 0.28, 0.13, 0.12, 0.10.", "The electrons with a U may settle in several states, and this is the lowest that a search found in this cell.", "It has no gap, as the valence and conduction bands overlap, by at least 0.13 eV.", "The crystal comes out as a metal with its U, which suits insulators: a U favours moments, and an order of charges or orbitals that would open a gap can be missed."]}, "run_times": {"relaxation_and_ground_state": ["r²SCAN+U single point, 13 runs (13 atoms): from 14 s (48 k-points, spin-polarised, light settings) to 42 s (81 k-points, spin-polarised) on 4 vCPUs, summing to 4.7 min.", "r²SCAN+U single point, 19 runs (spin-polarised): from 9 s (13 atoms, 192 k-points, light settings) to 3.2 min (26 atoms, 320 k-points) on 16 vCPUs (AMD EPYC), summing to 12 min.", "r²SCAN+U search for the lowest filling of the orbitals, 2 runs (13 atoms, 24 k-points, spin-polarised, light settings): 11 to 45 s each on 4 vCPUs.", "r²SCAN+U relaxation, 7 runs (spin-polarised): from 25 s (13 atoms, 625 k-points, 2 steps) to 4.3 min (26 atoms, 160 k-points, 15 steps) on 16 vCPUs (AMD EPYC), summing to 12 min.", "r²SCAN+U single point with band energies, 4 runs (13 atoms, 640 k-points, spin-polarised): from 14 s (bands at 43 k-points) to 48 s (bands at 414 k-points) on 16 vCPUs (AMD EPYC), summing to 1.9 min.", "Together these used 7.1 vCPU-hours."]}}